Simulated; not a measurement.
{"formula": "SrMnP2O7", "space_group": "P2_1/c", "property": "refractive index and optical absorption", "method": {"name": "r²SCAN+U by independent particles, moved to HSE06's gap, without excitons, local fields, phonons or spin–orbit coupling", "program": "dft", "known_error": "We have no test on magnets, and in our tests on 54 other crystals with direct gaps over 1.2 eV, it missed the refractive index measured below the gap by 3% on average."}, "notes": ["In a magnet one shift for all transitions is crude, and those within an ion's own shell, which colour many such crystals, are missing.", "The onsets share the error of HSE06's gap. We have no test on such salts of divalent manganese, and in our tests on ten ionic halides without moments, to which it gave 4 to 6 eV, HSE06 was 1.1 to 2.6 eV narrower than the measured band gap.", "The remaining notes are on the crystal's structure and ground state.", "In our tests on oxides of divalent Mn or Ni, the gap in r²SCAN with a U was mostly too narrow, by up to 1.8 eV.", "r²SCAN+U can choose the wrong magnetic order, or give one to a crystal that really has none."], "structure": {"cell": {"a": 5.389, "b": 8.413, "c": 13.901, "beta": 113.06}, "sites": [["Sr", "4e", 0.0607, 0.1666, 0.2747], ["Mn", "4e", 0.4252, 0.1474, 0.6019], ["P", "4e", 0.212, 0.7065, 0.022], ["P", "4e", 0.4127, 0.5336, 0.6686], ["O", "4e", 0.0527, 0.1701, 0.4672], ["O", "4e", 0.201, 0.6963, 0.9111], ["O", "4e", 0.2881, 0.6108, 0.5537], ["O", "4e", 0.2851, 0.0592, 0.7868], ["O", "4e", 0.2792, 0.6147, 0.7346], ["O", "4e", 0.3295, 0.1395, 0.1539], ["O", "4e", 0.4442, 0.6059, 0.097]], "relaxed_in": "r²SCAN+U (U = 1.7 eV on Mn)", "starting_structure": "a calculated one from the Materials Project"}, "values": {"refractive_index_at_long_wavelengths": 1.63, "electronic_permittivity": 2.67, "refractive_index_at_589_nm": 1.65, "refractive_index_at_589_nm_by_polarisation": {"perpendicular to the ab plane": 1.64, "along b": 1.64, "along a": 1.66}, "birefringence_at_long_wavelengths": 0.015, "birefringence_at_589_nm": 0.015, "abbe_number": 72, "onset_of_direct_absorption_at_1_per_μm_eV": 6.31, "onset_above_band_gap_eV": 0.87, "onset_of_direct_absorption_at_10_per_μm_eV": 7.96, "direct_absorption_at_589_nm_per_μm": 0, "efficiency_of_an_ideal_solar_cell_0.5_μm_thick_by_direct_absorption_percent": 0.0}, "ground_state": {"method": "r²SCAN+U", "program": "dft", "energy_above_hull_meV_per_atom": 0, "magnetic_order": "antiferromagnetic"}, "notes_on_the_results": {"notes": ["Every transition is moved up by 1.05 eV, which makes the least direct gap 5.45 eV, as in HSE06. That is also its band gap, to within 0.02 eV.", "The transition across r²SCAN+U's least direct gap is forbidden or nearly so: its Kane energy 2|p|²/m is under 0.01 eV. The first transition at that point whose mean Kane energy is 1 eV or more lies 2.87 eV higher.", "Direct absorption that is under 1 per μm, but can still matter in a thick piece, begins at the least direct gap of 5.45 eV.", "The polarisations' onsets lie close together: their spread, from where one reaches 1 per μm to where all do, is 0.07 eV."]}, "run_times": {"this_property": ["HSE06 single point with band energies (88 atoms, 4 k-points, bands at 2 k-points, spin-polarised): 71 s on 32 vCPUs (AMD EPYC).", "r²SCAN+U single point with independent-particle optics (88 atoms, 36 k-points, 18-point k-mesh for the optics, 639 bands, k·p interpolation between the k-points, spin-polarised): 5.0 min on 16 vCPUs (AMD EPYC).", "r²SCAN+U single point with independent-particle optics (88 atoms, 36 k-points, 1 k-point for the optics, 226 empty bands, spin-polarised): 3.2 min on 16 vCPUs (AMD EPYC).", "Together these used 2.8 vCPU-hours."]}}